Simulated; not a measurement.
{"formula": "CsNaTe", "space_group": "P4/nmm", "property": "point defect", "of": {"defect": "interstitial Te"}, "method": {"name": "r²SCAN+rVV10 supercell at one k-point, searched from several starting structures in PBEsol, corrected for its size, and set against HSE06's band edges", "program": "VASP 6.6.1, with our DFT code for the band edges and the permittivity, and pydefect 0.10.1 for the correction"}, "notes": ["Charges from 0 to −2 were calculated, in a supercell of 48 atoms whose images lie 13.6 Å apart. There, at one mean-value k-point, away from Γ, VASP relaxed nine defect structures with PBEsol, and then, with r²SCAN+rVV10, the best at each charge that the defect held. A relaxation stops, often at its first step in the second functional, once it is predicted to gain under 4 meV more in the first or 8 meV in the second, and that gain is counted. One that runs out of steps may have up to 50 meV left. The size correction (after Kumagai and Oba) uses a static permittivity of 7.3 to 7.6 by axis.", "The remaining notes are on the crystal's structure and ground state.", "The gap in r²SCAN+rVV10 is typically 20 to 30% too narrow, by our tests.", "With spin–orbit coupling a gap in r²SCAN+rVV10 is usually too narrow, so it needn't be nearer the real one than the gap without."], "caution": "The crystal's structure or ground state is in some doubt; see the notes after the results.", "values": {"host_band_gap_eV": 2.9, "stable_charges": [0, -2], "further_charges_may_be_stable": true, "transition_levels": [{"charges": "0/-2", "above_valence_band_eV": 2.26, "below_conduction_band_eV": 0.64}], "formation_energy_with_fermi_level_at_valence_band_top_eV": {"0": 1.14, "-1": 3.45, "-2": 5.66}, "formation_energy_with_fermi_level_in_mid_gap_eV": 1.14, "growth_for_these_energies": {"favours_the_defect": "most", "chemical_potentials_from_elements_at_0_K_eV": {"Te": -0.28}, "in_equilibrium_with": ["solid Cs₂Te₂ from the Materials Project", "solid Na₂Te from the Materials Project"]}, "opposite_growth": {"chemical_potentials_from_elements_at_0_K_eV": {"Te": -3.68}, "in_equilibrium_with": ["elemental Na", "solid Cs₂Te from the Materials Project"], "adds_to_formation_energy_eV": 3.4}, "capture_of_a_carrier": {"charge_before": -2, "captures": "hole", "zero_phonon_line_eV": 2.21, "relaxation_energy_eV": 0.66, "mean_phonon_energy_meV": 11, "huang_rhys_factor": 60.9, "classical_barrier_to_nonradiative_capture_eV": 0.9, "emission_peak_if_radiative_eV": 1.55, "emission_width_at_300_K_eV": 0.44}}, "structure": {"origin_choice": 2, "cell": {"a": 5.278, "c": 8.508}, "sites": [["Cs", "2c", 0.25, 0.25, 0.3449], ["Na", "2a", 0.75, 0.25, 0], ["Te", "2c", 0.25, 0.25, 0.7998]], "relaxed_in": "r²SCAN+rVV10", "starting_structure": "a calculated one from the Materials Project"}, "ground_state": {"method": "r²SCAN+rVV10", "program": "our DFT code", "energy_above_hull_meV_per_atom": 0, "magnetic_order": "none"}, "notes_on_the_results": {"notes": ["Aligned by the mean electrostatic potential, HSE06's valence-band top lies 0.28 eV below r²SCAN+rVV10's, and its conduction-band bottom 0.02 eV above r²SCAN+rVV10's, whose gap is 2.59 eV with the supercell's settings. These values leave out spin–orbit coupling, which narrows the ground state's gap by 0.25 eV. Unless it is said below, a deep level stays put while those edges move, so its depth changes by that edge's shift.", "The level (0/−2) takes more than one electron at once, but there the charge −1 lies 0.05 eV higher, so near that a negative U isn't shown.", "At a charge of −2, it has 3 Na at 3.08 to 3.14 Å and 4 Cs at 3.32 to 3.92 Å, and one Cs atom has moved 2.3 Å away from it. At a charge of 0, it has 1 Te at 2.69 Å and 1 Cs at 3.20 Å, and one Te atom has moved 1.0 Å away from it.", "From its element at 0 K, whatever else that would form, it costs 0.28 eV less.", "At a charge of −2 the defect can capture a hole from the valence-band top, which frees 2.21 eV. The atoms then move, by 9.4 amu^½ Å in mass-weighted distance, and give 0.66 eV to phonons, so the emission peaks at 1.55 eV. Of that relaxation, 0.19 eV is the correction for the cell's size, mostly for the ions' polarisation beyond it. The motion and its forces are only those within the cell. By the forces that set off that motion, the phonons' mean energy is 11 meV, and so the Huang–Rhys factor is 61. That makes the band 0.20 eV wide at half its height in the cold, and 0.44 eV at 300 K. The two states' parabolas cross 0.90 eV up, which is the classical barrier to capture without light. Any error in HSE06's gap passes into these energies. This capture is at the level (−1/−2), 2.21 eV above the valence-band top and 0.69 eV below the conduction-band bottom. That isn't among the levels above, since the state at a charge of −1 misses being stable by 0.05 eV where it comes nearest. In that state, with one unpaired electron and 87% of the atoms' spin on two Te, it has 3 Na at 3.00 to 3.49 Å, 1 Te at 3.25 Å and 4 Cs at 3.39 to 3.93 Å, and one Cs atom has moved 1.9 Å away from it. Stiff modes rule the phonons' mean energy, so the Huang–Rhys factor is a lower bound. In our tests in GaN, this method's emission peaks were 0.15 to 0.9 eV too low.", "No run was made at a positive charge, since the search stops where PBEsol shows no level of the defect's own for more holes, so such a state isn't ruled out.", "With the Fermi level less than 0.07 eV below the conduction-band bottom its energy is below zero, so it would form until it had pushed the Fermi level back.", "Each charge's spin was chosen at a k-point that splits degenerate levels, and in PBEsol unless another came close there, so a higher one may be the true one. Only its likeliest places were calculated, so a lower one may have been missed. At a charge of −2 it has pushed one Cs so far that it may have taken that atom's site, and left that atom as the interstitial. The two may then cost less apart. Only the nearest neighbours are listed, so longer bonds may be left out. HSE06 often makes so wide a gap too narrow, by a few tenths of an eV or, in the widest, by over 2 eV, so levels may lie further from one edge or both than is given, and one just inside the true gap may be missed. The edges' error also passes into the formation energies of charged states, and of those with a shallow or localised carrier.", "The remaining notes are on the crystal's structure and ground state.", "Learned potentials relaxed some other structures of this formula and put them higher, and DFT didn't calculate them, so one may still be lower."], "on_the_method": {"known_error": "This sort of defect wasn't checked systematically, but donors' levels deeper than 0.1 eV were 0.4 eV from measured ones on average, and anion vacancies' 0.6 eV; formation energies were 0.5 eV off for Schottky and Frenkel pairs, nearly all in halides, and a like calculation of neutral oxygen vacancies was 0.8 eV off."}}, "run_times": {"this_property": ["Our DFT code, r²SCAN single point, 2 runs (6 atoms): 7 s (36 k-points) and 8 s (150 k-points) on 4 vCPUs (AMD EPYC).", "Our DFT code, r²SCAN single point with band energies, 2 runs (6 atoms, 36 k-points): 8 s (bands at 12 k-points) and 12 s (bands at 46 k-points) on 4 vCPUs (AMD EPYC).", "Our DFT code, HSE06 single point with band energies (6 atoms, 75 k-points, bands at 2 k-points): 43 s on 16 vCPUs (Intel Xeon).", "Our DFT code, r²SCAN single point with band energies (6 atoms, 72 k-points, bands at 4 k-points): 13 s on 4 vCPUs (Intel Xeon).", "Our DFT code, r²SCAN DFPT Γ-point phonons, permittivity and Born charges with their ground state (6 atoms, 64 k-points, further k-points of its own for the field's response): 15 s on 16 vCPUs (AMD EPYC).", "pydefect, finite-size charge corrections, 8 runs: 2 to 3 s each on 4 vCPUs (Intel Xeon), summing to 20 s.", "Its runs, timed or not, include those on the perfect crystal, and any on an element, but not those behind its hull of competing phases."]}}